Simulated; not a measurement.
{"formula": "La6WO12", "space_group": "R-3", "property": "point defect", "of": {"defect": "La vacancy"}, "method": {"name": "r²SCAN supercell at one k-point, searched from several starting structures in PBEsol, corrected for its size, and set against HSE06's band edges", "program": "VASP 6.6.1, with our DFT code for the band edges and the permittivity, and pydefect 0.10.1 for the correction", "known_error": "This sort of defect wasn't checked systematically, but donors' levels deeper than 0.1 eV were 0.4 eV from measured ones on average, and anion vacancies' 0.6 eV, and localised holes were up to 0.8 eV too deep; formation energies were 0.5 eV off for Schottky and Frenkel pairs, nearly all in halides, and a like calculation of neutral oxygen vacancies was 0.8 eV off."}, "notes": ["Charges from +3 to −3 were calculated, in a supercell of 57 atoms whose images lie 9.9 Å apart. There, at one mean-value k-point, away from Γ, VASP relaxed 64 defect structures with PBEsol, and then, with r²SCAN, the best at each charge that the defect held. A relaxation stops, often at its first step in the second functional, once it is predicted to gain under 4 meV more in the first or 8 meV in the second, and that gain is counted. One that runs out of steps may have up to 50 meV left. The size correction (after Kumagai and Oba) uses a static permittivity of 20 to 29 by axis.", "At a charge of −1 or above, the vacancy's holes can bond the anions around it in many ways. So further starting structures brought those anions together, or moved one towards the empty site. The most promising new structures, if any, were also relaxed in r²SCAN, and count where it finds them clearly lower. A still lower one isn't ruled out.", "The remaining notes are on the crystal's structure and ground state.", "In a wide-gap oxide of Ti, V, Nb, Ta, Mo or W, the gap in r²SCAN is typically 0 to 15% below the measured edge of absorption, by our tests."], "caution": "Some of these results are doubtful; see the notes after them.", "structure": {"cell": {"a": 10.305, "c": 9.935}, "sites": [["La", "18f", 0.0477, 0.7916, 0.6487], ["W", "3a", 0, 0, 0], ["O", "18f", 0.0372, 0.8095, 0.4045], ["O", "18f", 0.04, 0.8649, 0.8937]], "relaxed_in": "r²SCAN", "starting_structure": "a calculated one from the Alexandria database"}, "values": {"host_band_gap_eV": 4.57, "stable_charges": null, "transition_levels": [{"charges": "+3/+2", "above_valence_band_eV": 0.77, "below_conduction_band_eV": 3.8}, {"charges": "+2/0", "above_valence_band_eV": 1.31, "below_conduction_band_eV": 3.25}, {"charges": "0/-1", "above_valence_band_eV": null, "below_conduction_band_eV": null}, {"charges": "-1/-2", "above_valence_band_eV": null, "below_conduction_band_eV": null}, {"charges": "-2/-3", "above_valence_band_eV": 2.04, "below_conduction_band_eV": 2.53, "kind": "hole localised at the defect"}], "formation_energy_with_fermi_level_at_valence_band_top_eV": {"+3": 1.35, "+2": 2.12, "+1": 3.53, "0": 4.75, "-1": null, "-2": 7.41, "-3": 9.45}, "formation_energy_with_fermi_level_in_mid_gap_eV": 2.59, "growth_for_these_energies": {"favours_the_defect": "most", "chemical_potentials_from_elements_at_0_K_eV": {"La": -7.62}, "in_equilibrium_with": ["O₂ gas at 1000 K and 1 bar", "solid La₂WO₆ from the Materials Project"]}, "opposite_growth": {"chemical_potentials_from_elements_at_0_K_eV": {"La": -3.54}, "in_equilibrium_with": ["elemental W", "solid La₂O₃ from the Materials Project"], "adds_to_formation_energy_eV": 4.08}, "unpaired_electrons": {"+3": 0, "+2": 1, "0": 1, "-1": 0, "-2": 1, "-3": 0}, "capture_of_a_carrier": {"charge_before": -2, "captures": "electron", "zero_phonon_line_eV": 2.53, "relaxation_energy_eV": 0.95, "mean_phonon_energy_meV": 42, "huang_rhys_factor": 22.6, "classical_barrier_to_nonradiative_capture_eV": 0.67, "emission_peak_if_radiative_eV": 1.59, "emission_width_at_300_K_eV": 0.57}}, "ground_state": {"method": "r²SCAN", "program": "our DFT code", "energy_above_hull_meV_per_atom": 0, "magnetic_order": "none"}, "notes_on_the_results": {"notes": ["Aligned by the mean electrostatic potential, HSE06's valence-band top lies 0.66 eV below r²SCAN's, and its conduction-band bottom 0.42 eV above r²SCAN's, whose gap is 3.49 eV with the supercell's settings. These values leave out spin–orbit coupling, which narrows the ground state's gap by 0.10 eV. Unless it is said below, a deep level stays put while those edges move, so its depth changes by that edge's shift.", "The level (+2/0) takes more than one electron at once, but there the charge +1 lies 0.09 eV higher, so near that a negative U isn't shown. The charges' crossing (0/−3) lies 1.56 eV above the valence-band top. At the level (−2/−3) the hole is localised on a single O (one with 3 La neighbours). Its energy is taken from the orbital that it empties, in the distorted cell with that orbital filled, since r²SCAN would spread it out, and moves with the valence-band top from r²SCAN to HSE06.", "At a charge of −3, its 7 nearest O (at first 2.33 to 2.77 Å away) move by 0.1 to 0.5 Å outwards. At a charge of 0, with one unpaired electron and 93% of the atoms' spin on two O, one O atom nearby moves 1.0 Å towards the site, and then has 1 O at 1.34 Å, while one other O atom moves 0.7 Å towards the site. At a charge of +2, with one unpaired electron and 95% of the atoms' spin on four O, one O atom nearby moves 1.0 Å, and then has 1 O at 1.41 Å, while 3 other O atoms move 0.6 to 0.9 Å towards the site, and 4 atoms have between them formed 2 O–O bonds of 1.42 Å. At a charge of +3, one O atom nearby moves 1.9 Å towards the site, and then has 2 O at 1.44 to 1.49 Å, while one other O atom moves 1.0 Å towards the site, and 4 atoms have between them formed 3 O–O bonds of 1.44 to 1.49 Å. At a charge of −2 the defect has the localised hole. 71% of its orbital is on one O, with 10% on another O nearby. The first O's 3 bonds to La, of 2.23 to 2.34 Å, lengthen by between 0.14 and 0.19 Å. The O moves 0.23 Å relative to those neighbours.", "At a charge of −1 it or the atoms near it can rearrange, but the best such structure that was found misses being stable by 0.22 eV where it comes nearest: one O atom nearby moves 2.5 Å, and then has 1 O at 1.51 Å.", "At a charge of −2 the defect can capture an electron from the conduction-band bottom, which frees 2.53 eV. The atoms then move, by 3.0 amu^½ Å in mass-weighted distance, and give 0.95 eV to phonons, so the emission peaks at 1.59 eV. Of that relaxation, 0.11 eV is the correction for the cell's size, mostly for the ions' polarisation beyond it. The motion and its forces are only those within the cell. By the forces that set off that motion, the phonons' mean energy is 42 meV, and so the Huang–Rhys factor is 23. That makes the band 0.47 eV wide at half its height in the cold, and 0.57 eV at 300 K. The two states' parabolas cross 0.67 eV up, which is the classical barrier to capture without light. Any error in HSE06's gap passes into these energies. Stiff modes rule the phonons' mean energy, so the Huang–Rhys factor is a lower bound. The electron is taken from its band's edge, though by this method it first traps itself in this crystal, by 0.84 eV, which would lower the zero-phonon line by as much. In our tests in GaN, this method's emission peaks were 0.15 to 0.9 eV too low.", "The closed shell at a charge of −1 came out unstable beside a stable open one, from whose structure it wasn't started. So a lower form or spin of it may have been missed, and its energy and levels aren't settled. With the Fermi level at the valence-band top, W on La's site and a distant vacancy of W together cost 1.6 eV less, so there this vacancy may turn into such a pair. By this method a hole also traps itself in the perfect crystal, by 0.69 eV, so no more than the rest of its depth binds it to the defect.", "These numbers aren't settled, and are only for information. The charges that came out stable are +3, +2, 0, −2 and −3. With the Fermi level at the valence-band top, the formation energy came out at 6.31 eV at a charge of −1. Counted from the valence-band top, the runs put the level (0/−2) at 1.33 eV.", "O₂ is taken as no richer than at 1000 K and 1 bar, and all else is at 0 K. With the Fermi level less than 1.42 eV below the conduction-band bottom its energy is below zero, so it would form until it had pushed the Fermi level back.", "The size correction reaches 1.9 eV, so the energy at a charge of −3 is less sure. By this method, the last hole at a charge of +3 is bound hardly more deeply, if at all, than one that traps itself in the perfect crystal, which gains 0.69 eV with its self-interaction avoided. So it may belong or pass to the host, and that charge may not be stable. Only the nearest neighbours are listed, so longer bonds may be left out. In such a compound of W, HSE06's gap may be too wide as well as too narrow, and the levels' depths err with it. The edges' error also passes into the formation energies of charged states, and of those with a shallow or localised carrier."]}, "run_times": {"this_property": ["Our DFT code, r²SCAN single point (19 atoms, 54 k-points): 10 s on 4 vCPUs (AMD EPYC).", "Our DFT code, HSE06 single point with band energies (19 atoms, 3×3×3 k-mesh, bands at 3 k-points): 98 s on 16 vCPUs (AMD EPYC).", "Our DFT code, r²SCAN single point with band energies (19 atoms, 81 k-points, bands at 4 k-points): 17 s on 4 vCPUs (AMD EPYC).", "Our DFT code, r²SCAN DFPT Γ-point phonons, permittivity and Born charges with their ground state (19 atoms, 54 k-points, further k-points of its own for the field's response): 55 s on 16 vCPUs (AMD EPYC).", "pydefect, finite-size charge corrections, 77 runs: 2 to 5 s each on 4 vCPUs, summing to 3.2 min.", "Its runs, timed or not, include those on the perfect crystal, and any on an element, but not those behind its hull of competing phases."]}}